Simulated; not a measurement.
{"material": "amorphous SiO₂/largely crystalline HfO₂ with an oxide layer of 75% Sn and 25% Ga", "family": "dipole layers between amorphous silica and largely crystalline hafnia", "design": {"dopant": "Sn", "codopant": "Ga", "share": 25}, "added_cations_1e14_per_cm2": {"Ga": 1.81, "Sn": 5.44}, "method": "Learned potentials made this structure. NEP89 quenched the two films, and PET-MAD relaxed them, and then, with every mass set to 25 u, melted the middle of the stack at 5000 K, held it at 3200 K for 4.5 ps, cooled it to 1400 K in 9 ps and then to 100 K, and relaxed it. r²SCAN at 500 eV (PAW, Γ point, dipole correction) then relaxed it for up to 12 steps, towards 0.12 eV/Å. Atoms tagged 0 stayed where the potentials put them, and those tagged 2 moved as one body. The undoped stacks' and crystalline oxides' values were calculated beforehand in the DFT code, with the same PAW files. A threshold shift is the vacuum step of a blank, which is the same stack with a layer of HfO₂, less this stack's.", "check_against_measurements": "This method missed its check: for six elements, differences between mean shifts were 0.32 V off, where 0.25 was allowed and predicting no change gives 0.44. That supports a large change's direction, and not its size. The other quantities are unchecked. No measured shift was compared for Ga. No measured shift was compared for Sn.", "limits": "There is no silicon channel, gate metal or fixed charge, and the layer was put at the interface by hand. The potentials have no explicit long-range electrostatics. PET-MAD's energies favour large dipoles more than r²SCAN's do, so it probably exaggerates differences between layers. The slab's free faces can set its gap. The melt's height is fixed by an assumed volume for each oxide, which the added thickness mostly repeats.", "note": "This is one small glass. Its step scatters from glass to glass by 0.6 to 1.2 V, depending on the layer, so only the mean of many is a prediction. A state's shares are as the DFT code divides it among the atoms, and another division would give other shares.", "zero_of_the_shifts": "The blank only adds HfO₂ to HfO₂, which should shift nothing, yet its vacuum step lies 0.26 ± 0.05 V from that of the stack with no layer, for an unknown cause. So the zero of these shifts is unsure by about that much, and those from the blank were mostly more negative than the measured ones.", "threshold_shift_of_all_cells_V": {"mean": 0.114, "standard_error": 0.069, "cells": 120, "mean_from_the_stack_with_no_layer": 0.375}, "r2SCAN": {"vacuum_step_hafnia_less_silica_eV": -0.633, "slab_gap_eV": 2.604, "highest_filled_state_shares": {"O": 0.96, "Si": 0.0, "Hf": 0.01, "Sn": 0.01, "Ga": 0.02}, "lowest_empty_state_shares": {"O": 0.57, "Si": 0.01, "Hf": 0.09, "Sn": 0.33, "Ga": 0.01}, "threshold_shift_V": -1.027, "largest_force_left_eV_per_angstrom": 0.111, "dopants": {"Ga": {"effective_coordination_number": 3.61, "oxygen_bond_angstrom": 1.845, "share_of_its_oxygens_on_Si": 0.5, "share_of_its_oxygens_on_Hf": 0.12}, "Sn": {"effective_coordination_number": 4.58, "oxygen_bond_angstrom": 2.012, "share_of_its_oxygens_on_Si": 0.16, "share_of_its_oxygens_on_Hf": 0.76}}, "Si_O_Si_bridges": 42, "oxygens_on_one_Si": 11, "O_O_bonds": 0}, "structure_from_the_learned_potentials": {"cell_angstrom": [10.5, 10.5, 29.0], "elements": "O O O O O O Si O O O O Si O Si O O O O O O Si Si O O O Si O O Si Si O O Si O O O Si Si O O O Si O Si O Si O O O O O Si Si Si O O Si Si O Si O Si O Si O O O Si O O O Si O Hf Hf O O Hf O Hf Hf O O Hf O O Hf O O O O O Hf Hf Hf O O O O O O Hf O Hf O O O Hf O Hf O Hf Hf Hf O O Hf O O O O O O Hf O O O O O O O O Hf O O O Hf Hf O O Hf Hf O O O Sn O O Sn O O Sn O Ga O Sn O Ga Sn O O O O O O Sn O", "tags": "01110010100100101010101110010100001011001011010001100111001001001101110112221122112222222111111122212222122211122111112121111222112112212122211111111111111111111111111", "positions_angstrom": [[5.513, 0.102, 5.428], [9.75, 0.546, 9.654], [8.179, 4.372, 13.171], [6.253, 7.144, 10.2], [1.048, 9.253, 6.192], [4.401, 6.578, 8.317], [4.275, 3.751, 9.461], [0.268, 1.223, 5.387], [6.186, 1.563, 12.443], [9.171, 1.807, 7.373], [7.974, 6.078, 5.259], [2.926, 2.462, 15.241], [6.774, 4.021, 6.237], [9.333, 6.546, 8.001], [9.789, 8.834, 11.041], [2.059, 8.61, 8.506], [10.443, 6.338, 11.987], [5.366, 3.629, 8.319], [9.333, 6.667, 9.612], [2.837, 3.448, 8.879], [5.105, 7.708, 9.237], [8.251, 4.642, 6.038], [4.471, 4.023, 10.959], [8.024, 7.126, 11.982], [4.422, 2.054, 15.663], [6.03, 10.327, 8.442], [4.247, 4.987, 6.274], [6.366, 0.402, 9.925], [10.263, 1.562, 8.526], [2.476, 8.653, 10.049], [8.074, 7.434, 7.446], [4.642, 2.486, 6.02], [9.298, 1.867, 5.753], [9.106, 3.44, 5.316], [0.374, 0.551, 12.142], [2.879, 0.58, 5.927], [6.778, 0.358, 11.536], [1.495, 6.024, 11.569], [4.71, 0.629, 7.902], [7.489, 8.835, 5.332], [2.107, 10.109, 10.565], [4.408, 0.924, 6.312], [1.844, 7.37, 10.746], [1.954, 0.7, 11.761], [7.22, 0.104, 7.389], [5.266, 7.342, 14.282], [5.75, 8.758, 8.205], [9.016, 5.047, 7.427], [2.831, 7.26, 6.371], [2.706, 3.06, 13.777], [2.091, 2.184, 11.046], [1.318, 0.357, 6.308], [1.547, 7.996, 7.098], [1.591, 3.299, 9.987], [4.901, 8.9, 14.569], [1.387, 4.766, 10.548], [7.268, 7.373, 6.013], [4.265, 6.544, 6.695], [6.418, 9.31, 11.9], [5.257, 3.793, 6.706], [1.049, 0.831, 7.845], [6.509, 7.714, 11.7], [5.643, 7.14, 6.052], [7.098, 10.354, 5.777], [2.988, 0.374, 12.92], [4.08, 8.494, 10.179], [0.276, 7.023, 7.381], [9.737, 10.453, 11.162], [5.288, 4.34, 13.568], [0.244, 2.935, 9.202], [8.124, 0.929, 5.115], [9.437, 7.265, 11.124], [8.872, 5.297, 15.793], [0.397, 1.884, 23.454], [0.397, 7.139, 23.452], [5.65, 3.038, 23.876], [9.526, 7.37, 14.314], [5.626, 2.831, 17.128], [9.151, 8.289, 23.877], [9.148, 9.724, 22.348], [0.373, 0.941, 19.805], [5.572, 7.244, 19.922], [2.142, 8.287, 23.878], [7.397, 7.141, 23.457], [7.396, 0.635, 21.868], [3.896, 0.635, 21.866], [2.147, 4.473, 22.356], [5.648, 8.288, 23.885], [9.148, 5.847, 23.826], [6.361, 1.717, 18.615], [5.685, 10.105, 20.225], [2.025, 7.181, 19.791], [3.305, 5.667, 16.47], [3.056, 9.723, 14.59], [7.587, 0.748, 19.762], [0.473, 10.066, 18.278], [7.4, 3.361, 22.061], [3.897, 5.886, 21.87], [0.4, 5.878, 21.873], [5.574, 4.77, 20.287], [0.399, 3.352, 22.063], [3.896, 7.137, 23.457], [5.644, 0.597, 23.822], [2.146, 9.722, 22.347], [0.578, 4.691, 18.142], [0.397, 8.602, 22.054], [2.15, 5.845, 23.827], [5.649, 4.478, 22.351], [2.173, 9.022, 16.342], [3.89, 0.705, 19.712], [7.531, 9.708, 18.249], [5.647, 9.726, 22.353], [9.151, 4.476, 22.355], [7.306, 5.732, 19.688], [3.695, 7.179, 17.828], [9.116, 4.821, 20.27], [2.211, 3.315, 18.688], [6.943, 7.116, 17.766], [2.145, 3.034, 23.884], [2.323, 3.601, 16.327], [3.898, 3.36, 22.066], [9.261, 9.878, 20.189], [9.846, 9.638, 16.067], [3.851, 6.045, 19.78], [9.0, 7.151, 19.487], [9.146, 0.594, 23.821], [3.898, 8.609, 22.068], [0.396, 0.628, 21.869], [4.118, 9.734, 18.225], [7.149, 4.42, 18.111], [7.396, 5.887, 21.873], [9.161, 1.907, 19.713], [0.526, 7.904, 15.391], [9.148, 3.036, 23.881], [5.645, 5.846, 23.825], [6.74, 6.735, 14.826], [7.398, 1.891, 23.45], [2.221, 8.65, 18.353], [7.396, 8.609, 22.066], [2.146, 0.592, 23.819], [3.896, 1.887, 23.452], [0.25, 5.991, 19.675], [2.293, 9.919, 20.08], [5.166, 4.746, 16.386], [10.106, 2.551, 15.579], [0.117, 4.341, 16.227], [3.604, 4.742, 18.304], [0.371, 7.54, 17.738], [6.749, 3.096, 13.687], [8.362, 0.468, 11.784], [4.02, 6.565, 14.906], [6.998, 5.564, 16.488], [0.809, 1.985, 17.996], [8.456, 6.001, 13.91], [6.991, 2.83, 15.639], [0.299, 0.86, 16.418], [1.671, 8.564, 13.909], [3.705, 4.243, 12.791], [9.336, 8.769, 18.325], [1.302, 5.945, 15.721], [5.432, 7.08, 12.684], [2.565, 5.652, 12.664], [2.062, 4.68, 20.271], [2.152, 1.949, 20.182], [2.081, 1.022, 15.431], [5.782, 8.648, 18.557], [3.873, 2.152, 18.318]]}, "structure_after_r2SCAN": {"cell_angstrom": [10.5, 10.5, 29.0], "elements": "O O O O O O Si O O O O Si O Si O O O O O O Si Si O O O Si O O Si Si O O Si O O O Si Si O O O Si O Si O Si O O O O O Si Si Si O O Si Si O Si O Si O Si O O O Si O O O Si O Hf Hf O O Hf O Hf Hf O O Hf O O Hf O O O O O Hf Hf Hf O O O O O O Hf O Hf O O O Hf O Hf O Hf Hf Hf O O Hf O O O O O O Hf O O O O O O O O Hf O O O Hf Hf O O Hf Hf O O O Sn O O Sn O O Sn O Ga O Sn O Ga Sn O O O O O O Sn O", "tags": "01110010100100101010101110010100001011001011010001100111001001001101110112221122112222222111111122212222122211122111112121111222112112212122211111111111111111111111111", "positions_angstrom": [[5.513, 0.102, 5.428], [9.727, 0.541, 9.646], [8.057, 4.22, 13.174], [6.186, 7.094, 10.213], [1.048, 9.253, 6.192], [4.401, 6.578, 8.317], [4.277, 3.73, 9.467], [0.268, 1.223, 5.387], [6.094, 1.442, 12.452], [9.171, 1.807, 7.373], [7.974, 6.078, 5.259], [2.762, 2.316, 15.189], [6.774, 4.021, 6.237], [9.333, 6.546, 8.001], [9.716, 8.812, 11.052], [2.059, 8.61, 8.506], [10.434, 6.32, 11.962], [5.366, 3.629, 8.319], [9.319, 6.656, 9.608], [2.837, 3.448, 8.879], [5.089, 7.716, 9.236], [8.251, 4.642, 6.038], [4.46, 3.99, 10.969], [7.972, 7.032, 11.957], [4.205, 1.797, 15.67], [6.03, 10.327, 8.442], [4.247, 4.987, 6.274], [6.35, 0.362, 9.933], [10.263, 1.562, 8.526], [2.469, 8.67, 10.048], [8.074, 7.434, 7.446], [4.642, 2.486, 6.02], [9.298, 1.867, 5.753], [9.106, 3.44, 5.316], [0.337, 0.535, 12.122], [2.879, 0.58, 5.927], [6.74, 0.279, 11.54], [1.484, 6.032, 11.55], [4.71, 0.629, 7.902], [7.489, 8.835, 5.332], [2.078, 10.129, 10.536], [4.408, 0.924, 6.312], [1.855, 7.388, 10.758], [1.92, 0.691, 11.757], [7.22, 0.104, 7.389], [5.129, 7.207, 14.316], [5.75, 8.758, 8.205], [9.016, 5.047, 7.427], [2.831, 7.26, 6.371], [2.637, 3.02, 13.762], [2.07, 2.188, 11.057], [1.318, 0.357, 6.308], [1.547, 7.996, 7.098], [1.588, 3.305, 9.988], [4.735, 8.748, 14.632], [1.391, 4.792, 10.498], [7.268, 7.373, 6.013], [4.265, 6.544, 6.695], [6.407, 9.23, 11.901], [5.257, 3.793, 6.706], [1.049, 0.831, 7.845], [6.466, 7.633, 11.719], [5.643, 7.14, 6.052], [7.098, 10.354, 5.777], [2.929, 0.302, 12.919], [4.075, 8.531, 10.167], [0.276, 7.023, 7.381], [9.693, 10.435, 11.152], [5.243, 4.235, 13.599], [0.242, 2.933, 9.202], [8.124, 0.929, 5.115], [9.391, 7.23, 11.136], [8.604, 5.126, 15.831], [0.033, 1.5, 23.474], [0.034, 6.755, 23.472], [5.286, 2.654, 23.895], [9.339, 7.17, 14.267], [5.429, 2.531, 17.139], [8.788, 7.905, 23.897], [8.785, 9.34, 22.368], [0.044, 0.555, 19.784], [5.218, 6.918, 20.005], [1.779, 7.903, 23.898], [7.033, 6.757, 23.477], [7.033, 0.251, 21.887], [3.533, 0.251, 21.885], [1.784, 4.09, 22.375], [5.284, 7.905, 23.904], [8.784, 5.463, 23.846], [6.139, 1.348, 18.55], [5.323, 9.756, 20.231], [1.582, 6.812, 19.593], [3.105, 5.473, 16.456], [2.891, 9.596, 14.584], [7.253, 0.361, 19.775], [0.044, 9.642, 18.319], [7.037, 2.977, 22.081], [3.534, 5.502, 21.89], [0.037, 5.494, 21.892], [5.215, 4.406, 20.279], [0.035, 2.968, 22.083], [3.533, 6.753, 23.476], [5.281, 0.213, 23.842], [1.783, 9.338, 22.367], [0.252, 4.345, 18.121], [0.034, 8.218, 22.074], [1.786, 5.461, 23.847], [5.285, 4.094, 22.371], [1.985, 8.833, 16.322], [3.531, 0.393, 19.737], [7.178, 9.302, 18.272], [5.283, 9.342, 22.373], [8.788, 4.092, 22.374], [6.945, 5.354, 19.719], [3.517, 6.967, 17.87], [8.738, 4.385, 20.292], [1.927, 2.986, 18.636], [6.629, 6.746, 17.893], [1.782, 2.65, 23.903], [2.107, 3.392, 16.305], [3.534, 2.976, 22.086], [8.871, 9.486, 20.238], [9.796, 9.693, 15.601], [3.5, 5.74, 19.808], [8.757, 6.723, 19.56], [8.783, 0.21, 23.841], [3.535, 8.225, 22.088], [0.033, 0.244, 21.889], [3.74, 9.472, 18.262], [6.854, 4.077, 18.105], [7.033, 5.504, 21.893], [8.842, 1.505, 19.699], [0.282, 7.892, 15.297], [8.784, 2.653, 23.9], [5.282, 5.463, 23.845], [6.569, 6.573, 14.913], [7.034, 1.507, 23.47], [1.827, 8.4, 18.298], [7.033, 8.225, 22.086], [1.782, 0.208, 23.839], [3.533, 1.503, 23.471], [-0.09, 5.489, 19.769], [1.922, 9.577, 20.076], [4.901, 4.469, 16.427], [9.917, 2.565, 15.421], [-0.083, 4.302, 16.161], [3.219, 4.528, 18.296], [-0.14, 7.359, 17.394], [6.65, 2.929, 13.698], [8.317, 0.452, 11.782], [3.91, 6.374, 14.925], [6.729, 5.287, 16.517], [0.558, 1.58, 17.932], [8.231, 5.83, 13.972], [6.805, 2.595, 15.638], [0.047, 0.854, 16.171], [1.571, 8.444, 13.837], [3.663, 4.204, 12.804], [8.958, 8.345, 18.452], [1.155, 5.816, 15.702], [5.391, 7.005, 12.718], [2.553, 5.623, 12.635], [1.723, 4.312, 20.283], [1.799, 1.612, 20.138], [1.865, 0.91, 15.295], [5.36, 8.283, 18.578], [3.638, 1.907, 18.383]]}, "run_times": ["melt and quench of 2 cells with the learned potential PET-MAD, 64 runs (167 atoms): 2,105 to 6,058 s each on 4 vCPUs (AMD EPYC, Intel Xeon).", "r²SCAN relaxation, 128 runs (167 atoms): 113 to 1,350 s each on 16 vCPUs (AMD EPYC, Intel Xeon).", "HSE06 single point, 4 runs (167 atoms): 551 to 1,048 s each on 16 vCPUs (Intel Xeon)."]}